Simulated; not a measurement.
{"formula": "RbTi2(PO4)3", "space_group": "R-3c", "property": "a first look at the mean thermal expansion and, from orthorhombic up, each axis's", "method": {"name": "quasi-harmonic phonons in a learned potential, starting from the crystal as relaxed in r²SCAN", "program": "the learned potential PET-MAD", "settings": {"potential": "PET-MAD"}, "run_in": "PET-MAD", "by_quantity": ["bulk modulus: PET-MAD, Reuss's bound at 300 K, on a structure that the potential relaxed and DFT didn't", "Grüneisen parameter: PET-MAD, quasi-harmonic to first order, on a structure that the potential relaxed and DFT didn't, at 300 K", "heat capacity: PET-MAD, quasi-harmonic to first order, at constant pressure, on a structure that the potential relaxed and DFT didn't, at 300 K", "linear thermal expansion: PET-MAD, quasi-harmonic to first order, on a structure that the potential relaxed and DFT didn't, at 300 K; a mean over directions", "mean linear thermal expansion: PET-MAD, quasi-harmonic to first order, on a structure that the potential relaxed and DFT didn't; a mean over directions"], "in_general": "The potential, not DFT, relaxes the crystal, whose phonons are calculated with it pulled and pushed. Grüneisen's relation gives the expansion, at the volume of 0 K. A potential's phonons can change erratically with strain. Which axis expands most is often wrong. The potential gives the forces and stresses. Our own scripts relax the crystal and take its compliance and force constants by finite differences, phonopy interpolates those, and the scripts sum over the modes.", "caveats": ["The phonons are on a dense mesh, with the crystal pulled and pushed a little. The axes are those of its cell in R-3c, with a = 8.33 and c = 23.69 Å. The values along them are very unsure: the length of our pulls alone can part two equivalent directions by 10 × 10⁻⁶/K, as it did when hcp Zr was treated as orthorhombic. It leaves out electrons, spins, defects, melting and other changes of phase, and any anharmonicity beyond the modes' shift with strain.", "This first-order formula was chosen here over the full quasi-harmonic one because it matched measured expansions better, and this crystal may have been among those compared."]}, "values": {"mean_linear_thermal_expansion_at_300_K_by_a_learned_potential_in_10⁻⁶/K": 0.6, "mean_linear_thermal_expansion_from_300_to_1000_K_by_a_learned_potential_in_10⁻⁶/K": 2.0, "mean_Grüneisen_parameter_at_300_K_by_a_learned_potential": 0.1, "thermal_pressure_coefficient_at_300_K_by_a_learned_potential_in_MPa/K": 0.21, "Reuss_bulk_modulus_at_300_K_by_a_learned_potential_in_GPa": "110.8 (and 112.1 at 0 K without vibrations)", "heat_capacity_at_constant_pressure_at_300_K_by_a_learned_potential_in_J/(K·mol_of_atoms)": 16.9, "thermal_expansion_along_a_at_300_K_by_a_learned_potential_in_10⁻⁶/K": 0.3, "thermal_expansion_along_b_at_300_K_by_a_learned_potential_in_10⁻⁶/K": 0.3, "thermal_expansion_along_c_at_300_K_by_a_learned_potential_in_10⁻⁶/K": 1.3}, "structure": {"cell": {"a": 8.335, "c": 23.659}, "sites": [["Rb", "6b", 0, 0, 0], ["Ti", "12c", 0, 0, 0.1511], ["P", "18e", 0.2794, 0, 0.25], ["O", "36f", 0.0314, 0.2011, 0.898], ["O", "36f", 0.0657, 0.2121, 0.1995]], "relaxed_in": "r²SCAN", "starting_structure": "a measured one from the Crystallography Open Database"}, "notes_on_the_results": {"notes": ["Thermal expansion, quasi-harmonic to first order, in the learned potential PET-MAD, which learned r²SCAN. The potential itself relaxed the crystal, to 13.18 Å³ per atom, and every value here is for that structure, which DFT didn't relax. The phonons are on a dense mesh, with the crystal pulled and pushed a little. The axes are those of its cell in R-3c, with a = 8.33 and c = 23.69 Å. The values along them are very unsure: the length of our pulls alone can part two equivalent directions by 10 × 10⁻⁶/K, as it did when hcp Zr was treated as orthorhombic. It leaves out electrons, spins, defects, melting and other changes of phase, and any anharmonicity beyond the modes' shift with strain.", "At 300 K the mean linear coefficient is 0.6 × 10⁻⁶/K: 0.3 across c and 1.3 along c. The mean coefficient is −1.4 at 100 K, −0.3 at 200 K, 1.3 at 400 K, 1.8 at 500 K, 2.3 at 700 K, 2.7 at 1000 K and 2.8 at 1300 K, and averages 2.0 from 300 to 1000 K. The modes and the stiffness are kept as at 0 K, so a real crystal's coefficient usually rises further when hot.", "At 300 K the coefficient is the mean Grüneisen parameter, 0.10, times the heat capacity, 2.12 J/(K cm³), over three times the bulk modulus, 110.7 GPa by Reuss's bound, all at the volume that zero-point motion gives at 0 K. The first two multiply to the thermal pressure coefficient, by which the pressure rises at fixed volume: 0.21 MPa/K.", "The lowest third of the modes, at 150 cm⁻¹ on average and with 60% of their kinetic energy on O, have a Grüneisen parameter of −0.73, and add −2.2 × 10⁻⁶/K to the mean coefficient. For the middle third (375 cm⁻¹, 73% on O) those are 0.83 and 2.0, and for the highest (853 cm⁻¹, 68% on O) 0.82 and 0.8.", "Modes with a negative Grüneisen parameter, which stiffen as the crystal swells, take 2.8 × 10⁻⁶/K from the mean coefficient, which is 82% of what the rest adds. They lie at 101 cm⁻¹ on average, with 65% of their kinetic energy on O.", "If the cell were held, the thermal pressure would grow by 0.19 across c and 0.34 along c, in MPa/K. The compliances that turn that into strain, at the volume of 0 K, are S₁₁ + S₁₂ = 7.04, S₁₃ = −3.08 and S₃₃ = 7.29 per TPa.", "Zero-point motion changes the static crystal's volume by +0.68%, and warming to 300 K by a further −0.05%. That takes the bulk modulus from the static crystal's 112.1 GPa to 110.8. The heat capacity at 300 K is 16.9 J/(K·mol of atoms) at constant volume, and 16.9 at constant pressure."]}, "run_times": {"this_calculation": ["The learned potential PET-MAD, relaxation (36 atoms): 18 s on 4 vCPUs (AMD EPYC).", "The learned potential PET-MAD, relaxation, and quasi-harmonic phonons in supercells (36-atom unit cell): 4.8 min on 16 vCPUs (AMD EPYC).", "Together these used 79 vCPU-minutes."]}}